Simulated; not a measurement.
{"formula": "NiSeO2", "space_group": "P1", "property": "lattice thermal conductivity", "of": {"temperature_K": 300}, "method": {"name": "the phonons' Boltzmann equation with three-phonon, four-phonon and isotope scattering but none by spins, and wave-like tunnelling between branches, on forces from r²SCAN+U", "program": "The DFT code, phono3py 4.13 and FourPhonon 1.3, with our own scripts for the force constants", "known_error": "In our test of r²SCAN near 300 K on 44 crystals that are bonded in three dimensions, it lay typically 13% above single crystals' measured values and 50% above polycrystals', and one in ten was off by a factor of 2. None of those was a metal or a magnet, or held hydrogen."}, "notes": ["The crystal is taken as perfectly ordered, and any mixing of its elements on one kind of site, as in a solid solution, would usually lower the conductivity, and greatly if their masses differ widely.", "The conductivity is a mean over directions, for the perfect lattice as it is at 0 K, whether or not that survives to this temperature.", "The force constants were fitted to the forces in 142 randomly displaced supercells, with Born charges found by perturbation theory with PBEsol+U, on the crystal as relaxed in that, with a U of 6.2 eV on Ni.", "The forces are those of the antiferromagnetic state that was calculated, at 0 K. Heat that the spins carry is left out, and so is their scattering of phonons. That scattering would lower the lattice's part, above all where the spins are disordered. In our test at 300 K, MnF₂, MnO and MnTe, and NiO and Fe₂O₃ with a U, came out at 0.7 to 1.4 times their measured conductivities, but Cr₂O₃ at 3.4 times.", "The strongest bonds set the cubic forces' share, which says little of a loosely held atom.", "The carriers' medians are weighted by the heat that each mode carries, and that of the free path needn't be the product of the other two. These medians follow whichever modes still carry the heat, so more scattering can raise them.", "Branches are counted from the lowest at each wavevector.", "The phonons' mesh has 1,215 wavevectors, and a listed mode's share of the heat is that of all its equivalent wavevectors together. The modes nearest Γ also stand for the longer waves that the mesh misses, so their shares, and those of the lowest frequencies, depend on the mesh.", "Tunnelling between branches is in the conductivity, and is left out of the shares of the heat and of the medians.", "An element's sites are numbered in the order in which the structure lists them.", "The heat capacity and the diffusivity too are the vibrations' alone.", "Wavevectors q are in the reciprocal axes of the conventional cell.", "The remaining notes are on the crystal's structure and ground state.", "In our tests on oxides of divalent Mn or Ni, the gap in r²SCAN with a U was mostly too narrow, by up to 1.8 eV.", "r²SCAN+U can choose the wrong magnetic order, or give one to a crystal that really has none."], "caution": "Some of these results are doubtful; see the notes after them.", "structure": {"cell": {"a": 3.483, "b": 5.271, "c": 6.291, "alpha": 88.37, "beta": 87.6, "gamma": 89.68}, "sites": [["Ni", "1a", 0, 0, 0], ["Ni", "1a", 0.2016, 0.5157, 0.1744], ["Se", "1a", -0.0317, 0.4747, 0.6913], ["Se", "1a", 0.5006, 1.0084, 0.2806], ["O", "1a", 0.1734, 0.6625, 0.8864], ["O", "1a", 0.1855, 0.195, 0.7503], ["O", "1a", 0.241, 0.5742, 0.4741], ["O", "1a", 0.7019, 0.309, 0.1421]], "relaxed_in": "r²SCAN+U (U = 2.4 eV on Ni)", "starting_structure": "a calculated one from the Alexandria database"}, "values": {"conductivity_W_per_m_K": 3.4, "conductivity_by_axis_W_per_m_K": {"a": 3.4, "b": 2.5, "c": 4.1}, "principal_conductivities_W_per_m_K": [2.4, 3.4, 4.2], "isotopically_pure_conductivity_W_per_m_K": 3.4, "conductivity_in_100_nm_grains_W_per_m_K": 2.4, "conductivity_by_axis_within_one_100_nm_grain_W_per_m_K": {"a": 2.5, "b": 1.8, "c": 2.7}, "frequency_below_which_heat_is_carried_in_100_nm_grains_cm-1": {"50%": 53, "90%": 150}, "percent_of_heat_by_the_lowest_three_branches_in_100_nm_grains": 79, "lattice_thermal_diffusivity_mm2_per_s": 1.4, "isochoric_heat_capacity_MJ_per_m3_K": 2.34, "heat_carriers": {"median_free_path_nm": 33, "median_speed_km_per_s": 2.4, "median_lifetime_ps": 12, "percent_of_heat_capacity_that_carries_half_the_heat": 0.8}, "frequency_below_which_heat_is_carried_cm-1": {"50%": 44, "90%": 117}, "percent_of_heat_by_frequency_cm-1": {"0 to 20": 12, "20 to 40": 30, "40 to 60": 28, "60 to 80": 13, "80 to 100": 5, "100 to 120": 3, "120 to 140": 2, "140 to 160": 1, "160 to 180": 1, "180 to 200": 1, "over 200": 5}, "percent_of_heat_by_branch": {"1": 27, "2": 31, "3": 28, "4": 3, "5": 2, "6": 1, "7 to 24": 9}, "modes_that_carry_the_most_heat": [{"branch": 3, "at": "q = (0, 0, 1/9)", "equivalent_wavevectors": 2, "frequency_cm-1": 35, "speed_km_per_s": 5.6, "lifetime_ps": 39, "percent_of_heat": 3.6}, {"branch": 2, "at": "q = (1/15, 0, 0)", "equivalent_wavevectors": 2, "frequency_cm-1": 14, "speed_km_per_s": 2.6, "lifetime_ps": 99, "percent_of_heat": 2.2}, {"branch": 3, "at": "q = (1/15, 0, 0)", "equivalent_wavevectors": 2, "frequency_cm-1": 27, "speed_km_per_s": 4.1, "lifetime_ps": 38, "percent_of_heat": 2.1}, {"branch": 3, "at": "q = (0, 1/9, 1/9)", "equivalent_wavevectors": 2, "frequency_cm-1": 45, "speed_km_per_s": 5.1, "lifetime_ps": 23, "percent_of_heat": 1.8}, {"branch": 2, "at": "q = (0, 0, 1/9)", "equivalent_wavevectors": 2, "frequency_cm-1": 15, "speed_km_per_s": 2.8, "lifetime_ps": 72, "percent_of_heat": 1.7}, {"branch": 3, "at": "q = (1/15, 0, −1/9)", "equivalent_wavevectors": 2, "frequency_cm-1": 44, "speed_km_per_s": 5.2, "lifetime_ps": 22, "percent_of_heat": 1.6}, {"branch": 1, "at": "q = (0, 0, 1/9)", "equivalent_wavevectors": 2, "frequency_cm-1": 13, "speed_km_per_s": 2.2, "lifetime_ps": 99, "percent_of_heat": 1.4}, {"branch": 3, "at": "q = (1/15, 0, 1/9)", "equivalent_wavevectors": 2, "frequency_cm-1": 37, "speed_km_per_s": 4.3, "lifetime_ps": 24, "percent_of_heat": 1.3}], "heat_capacity_weighted_anharmonic_linewidth_percent_of_frequency": 3.0, "cubic_forces_at_classical_thermal_displacements_percent_of_harmonic": 18, "four_phonon_percent_of_heat_carrying_phonons_scattering": 11, "tunnelling_percent_of_conductivity": 4}, "ground_state": {"method": "r²SCAN+U", "program": "dft", "energy_above_hull_meV_per_atom": 320, "magnetic_order": "antiferromagnetic"}, "notes_on_the_results": {"notes": ["Those differ slightly, which adds to the error of any difference between the runs, and can by itself fail a check.", "The direction of the lowest principal value lies 18° from b.", "The conductivity would be 12% higher without four-phonon scattering, and 1% lower in the relaxation-time approximation.", "Our own correction for the longest sound waves, which phono3py's mesh samples poorly, gives 13% of the conductivity.", "The grains' walls are taken to scatter every phonon. The conductivity in grains includes 0.15 W/(m K) of tunnelling, which was calculated again with the walls' scattering added to the modes' widths. The values by axis within one grain include tunnelling.", "Tunnelling isn't calculated again for the mean values without four-phonon scattering and with one isotope of each element, but is held at 0.15 W/(m K).", "By the fitted force constants, the lowest optical mode at Γ is 86 cm⁻¹, moving the atoms mostly along a, with 52% of its kinetic energy on Se (34% on Se1 and 18% on Se2), 25% on O (19% on O2) and 23% on Ni (22% on Ni1); and the lowest mode of the waves that double the cell, at q = (0, 1/2, 0), is 38 cm⁻¹, moving the atoms mostly along a, with 44% of its kinetic energy on Ni (30% on Ni2 and 14% on Ni1), 38% on Se (20% on Se2 and 19% on Se1) and 18% on O. Under 40 cm⁻¹ the fit can be off by tens of cm⁻¹, and can hide a weak instability. A mode can be low because its atoms are heavy, so these shares needn't show which atom is held most loosely.", "A separate calculation of its harmonic spectrum, by frozen waves, found no imaginary mode at its own wavevectors."]}, "run_times": {"this_property": ["Drawing of randomly displaced supercells: 3 s on 4 vCPUs (Intel Xeon).", "r²SCAN+U single point, 146 runs (spin-polarised): from 21 s (48 atoms, 2×2×2 k-mesh) to 3.7 min (64 atoms, 12 k-points) on 16 vCPUs, summing to 2.9 h.", "PBEsol+U single point, 6 runs (16 atoms, spin-polarised): from 15 s to 43 s (both of those: 48 k-points) on 4 vCPUs (Intel Xeon), summing to 2.9 min.", "PBEsol+U single point (16 atoms, 180 k-points, spin-polarised): 21 s on 16 vCPUs (Intel Xeon).", "PBEsol+U search for the lowest filling of the orbitals, 2 runs (16 atoms, spin-polarised, light settings): 31 s (18 k-points) and 73 s (12 k-points) on 4 vCPUs (Intel Xeon).", "PBEsol+U single point, 2 runs (16 atoms, spin-polarised): 1.8 min (36 k-points, light settings) and 5.5 min (48 k-points) on 4 vCPUs (Intel Xeon).", "PBEsol+U single point (16 atoms, 36 k-points, spin-polarised, light settings): 48 s on 16 vCPUs (Intel Xeon).", "PBEsol+U relaxation (16 atoms, 48 k-points, spin-polarised, 9 steps): 30 s on 16 vCPUs (Intel Xeon).", "PBEsol+U single point with band energies, 3 runs (16 atoms, 180 k-points, spin-polarised): from 19 s (bands at 15 k-points) to 48 s (bands at 155 k-points) on 16 vCPUs (Intel Xeon), summing to 94 s.", "PBEsol+U DFPT permittivity and Born charges with their ground state (16 atoms, 120 k-points, further k-points of its own for the field's response, spin-polarised): 2.6 min on 16 vCPUs (AMD EPYC).", "phono3py and FourPhonon, phonon Boltzmann transport with three-phonon scattering and randomly sampled four-phonon processes, after a fit of force constants to given forces (8 atoms, 1,215 three-phonon q-points): 8.6 min on 16 vCPUs (Intel Xeon).", "Together these used 51 vCPU-hours."]}}